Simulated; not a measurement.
{"formula": "Sc6CP2S3", "space_group": "C2/m", "property": "orbital make-up of the electronic states", "method": {"name": "r²SCAN, with Löwdin's projections of the states", "program": "our DFT code", "known_error": "In our tests on 61 crystals, our DFT code and VASP agreed within 0.05 eV on a centre and 1 point on a share nine times in ten, but another choice of orbitals often changes a share by 10 to 60% of itself, and typically moves a centre by 0.1 eV, or by 0.3 for an early metal's d and 0.7 for a metal's p."}, "notes": ["Our DFT code projects the states on free atoms' orbitals, made orthogonal by Löwdin's method, and our own script averages over energy, so counts and shares are approximate.", "A shell's centre is the mean energy of the middle 80% of its filled states, over all its element's atoms, and its marks are the means around their 10% and 90% points. Its count includes its share of the bonds, so a formally empty shell has one too.", "Energies are from the Fermi level, and states are counted down to −17 eV. A shell may have gaps between its marks, so its centre is a mean and needn't be a level. Weight in a distant band can pull a mark far out, and the centre too.", "Densities of states are of both spins, and are converged to about 5%, except beside narrow peaks and in dips. Those at the Fermi level are averaged over about 0.1 eV, so beside a steep edge they take in its tail.", "The rest of the states lies in shells that aren't named, such as most elements' outer s, or in no orbital, as between the atoms. Most metals' empty p shells aren't projected on, so their neighbours' counts and shares take in part of that weight.", "The d shell of Sc is wide enough to take in part of the neighbours' states, so its weight in the filled states and at the Fermi level can be too high."], "structure": {"cell": {"a": 16.038, "b": 3.622, "c": 7.383, "beta": 103.7}, "sites": [["Sc", "4i", 0.1483, 0, 0.0766], ["Sc", "4i", 0.1655, 0, 0.5788], ["Sc", "4i", 0.4992, 0, 0.7853], ["C", "2a", 0, 0, 0], ["P", "4i", 0.3336, 0, 0.6683], ["S", "2c", 0, 0, 0.5], ["S", "4i", 0.3324, 0, 0.1645]], "relaxed_in": "r²SCAN", "starting_structure": "a calculated one from the Alexandria database"}, "values": {"filled_shells": {"Sc 3d": {"electrons_per_atom": 1.8, "centre_eV": -3.5, "lower_mark_eV": null, "upper_mark_eV": -0.7}, "C 2p": {"electrons_per_atom": 3.5, "centre_eV": -2.47, "lower_mark_eV": -3.8, "upper_mark_eV": -2.0}, "P 3p": {"electrons_per_atom": 4.1, "centre_eV": -3.43, "lower_mark_eV": -5.3, "upper_mark_eV": -2.3}, "S 3p": {"electrons_per_atom": 4.8, "centre_eV": -4.93, "lower_mark_eV": -6.2, "upper_mark_eV": -3.3}}, "states_at_the_fermi_level_per_eV_per_atom": 0.3, "mean_states_per_eV_per_atom_in_ranges_from_the_fermi_level": {"−1.5 to 0 eV": 0.11, "−0.3 to 0 eV": 0.24, "0 to 0.3 eV": 0.34, "0 to 1.5 eV": 0.52}, "shares_at_the_fermi_level_percent": {"Sc 3d": 84, "S 3p": 5, "P 3p": 4, "C 2p": 1, "the rest": 6}, "states_at_the_fermi_level_per_eV_per_atom_of_its_element": {"Sc 3d": 0.51, "C 2p": 0.05, "P 3p": 0.07, "S 3p": 0.056}}, "ground_state": {"method": "r²SCAN", "program": "our DFT code", "energy_above_hull_meV_per_atom": 23, "magnetic_order": "none"}, "notes_on_the_results": {"notes": ["Part of Sc 3d lies far down, among the s bands, which pull its lower mark down to −8.9 eV, so that isn't given as a value.", "Within 1.5 eV of the Fermi level the density of states, per eV and atom and averaged over about 0.1 eV, is highest (0.93) at the upper end of that range. Within 1.5 eV of the Fermi level it is lowest (0.015) at −1.30 eV."]}, "run_times": {"this_property": ["Our DFT code, r²SCAN single point with density of states (12 atoms, 500 k-points, 3,249-point k-mesh for the density of states): 70 s on 16 vCPUs (AMD EPYC)."]}}